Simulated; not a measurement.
{"formula": "K3SrEu2O6", "space_group": "C2/m", "property": "relaxed structure and formation energy", "method": {"name": "r²SCAN", "program": "dft", "known_error": "On oxides and halides in our tests, it missed measured formation enthalpies by 0.07 eV per atom and volumes by 1% on average. Its competing phases and elements may have used any of our builds. Put on one zero, their energies agreed within 0.13 meV per atom in nine of ten, but about one magnetic run in fifty ended in another state."}, "notes": ["A learned potential took the relaxation's first steps, and DFT finished it. No distortion of lower symmetry was looked for, except any that an order of spins or orbitals brings, so the crystal may be unstable against one.", "The hull is built from a list of measured and predicted phases of these elements, in the same method. Most of those were relaxed by a learned potential and then loosely by DFT, which in a few left the potential's cell as it was.", "A label such as K1 counts that element's sites, in the structure's order.", "Our list of phases has no other structure of this formula, so none was compared.", "r²SCAN can make the volume of a compound of divalent Eu 5% too small. It also binds trivalent Eu too weakly, by about 0.6 eV for each Eu atom beyond its usual error, in our test against measurement.", "r²SCAN can choose the wrong magnetic order in a metal."], "caution": "Some of these results are doubtful; see the notes after them.", "values": {"formation_energy_eV_per_atom": -2.393, "energy_above_hull_meV_per_atom": 7, "cohesive_energy_eV_per_atom": 4.54, "band_gap_eV": 0.0, "states_at_fermi_level_per_eV_per_atom": 0.34, "unenhanced_sommerfeld_coefficient_mJ_per_K2_per_mol_of_atoms": 0.81, "density_g_per_cm3": 4.88, "volume_Å3_per_atom": 17.16, "magnetic_order": "ferromagnetic", "kind_of_order_is_decided_in_this_method": false, "net_moment_μB_per_formula_unit": 11.0, "dimensions_of_bonding": 3, "is_polar": false, "nearest_neighbours_Å": {"Eu–O": 2.3, "Sr–O": 2.51, "K–O": 2.69}, "neighbours": {"K1": "6 O (2 at 2.69 and 4 at 2.87 Å) [KO₆ octahedron, angles 76 to 104°]", "K2": "6 O (2 at 2.72, 2 at 2.85 and 2 at 2.88 Å) [KO₆ octahedron, angles 76 to 103°]", "Sr": "6 O (2 at 2.51 and 4 at 2.52 Å) [SrO₆ octahedron, angles 80 to 100°]", "Eu": "6 O (2 at 2.30, 2 at 2.32 and 2 at 2.34 Å) [EuO₆ octahedron, angles 79 to 97°]", "O1": "2 Eu at 2.32 Å, 1 Sr at 2.51 Å and 3 K (1 at 2.69 and 2 at 2.85 Å)", "O2": "2 Eu at 2.30 and 2.34 Å, 1 Sr at 2.52 Å and 3 K (1 at 2.72, 1 at 2.87 and 1 at 2.88 Å)"}, "shortest_distances_of_other_pairs_Å": {"K–K": 3.55, "Sr–Eu": 3.57, "Eu–Eu": 3.58, "K–Sr": 3.7, "K–Eu": 3.71}, "lowest_mixture_of_other_formulas": [{"formula": "KEuO2", "space_group": "R-3m", "share_of_atoms": 0.667, "formation_energy_eV_per_atom": -2.56, "structure_is_from": "the Materials Project"}, {"formula": "K2O2", "space_group": "Cmce", "share_of_atoms": 0.167, "formation_energy_eV_per_atom": -1.18, "structure_is_from": "the Materials Project"}, {"formula": "SrO", "space_group": "Fm-3m", "share_of_atoms": 0.167, "formation_energy_eV_per_atom": -2.976, "structure_is_from": "the Materials Project"}], "energy_above_that_mixture_meV_per_atom": 7}, "structure": {"cell": {"a": 6.179, "b": 10.802, "c": 6.506, "beta": 108.51}, "sites": [["K", "2a", 0, 0, 0], ["K", "4g", 0, 0.3359, 0], ["Sr", "2d", 0, 0.5, 0.5], ["Eu", "4h", 0, 0.1662, 0.5], ["O", "4i", 0.2058, 0, 0.6926], ["O", "8j", 0.2452, 0.3215, 0.6907]], "relaxed_in": "r²SCAN", "before_relaxation": {"source": "a guess, made by putting other elements into another crystal's structure, and relaxing or resizing it with learned potentials", "space_group": "C2/m", "cell": {"a": 6.205, "b": 10.746, "c": 6.52, "beta": 108.62}, "sites": [["K", "2a", 0, 0, 0], ["K", "4g", 0, 0.335, 0], ["Sr", "2d", 0, 0.5, 0.5], ["Eu", "4h", 0, 0.1668, 0.5], ["O", "4i", 0.2056, 0, 0.6928], ["O", "8j", 0.2435, 0.3205, 0.693]]}}, "notes_on_the_results": {"notes": ["The states at the Fermi level are averaged over about 0.1 eV. Its bands overlap so little that this average may be what gives it most of them, so they and the Sommerfeld coefficient are only rough.", "Through its 6 O, Sr shares edges with 6 Eu. Through its 6 O, Eu shares edges with 3 Sr and 3 Eu. That count leaves out K.", "The formation energy is relative to bcc K, fcc Sr (ferromagnetic in r²SCAN, unlike the real metal; the moments lower that metal by about 8 meV per Sr atom), distorted bcc Eu (antiferromagnetic in r²SCAN) and O₂ molecules.", "The relaxed crystal is itself among the listed phases, one built by analogy with a form of K₃SrCe₂O₆.", "Its Eu has a moment of about 6 μB, which marks it as trivalent, or nearly so. The real trivalent ion has no moment in its ground state, since its orbital moment, which is left out here, cancels its spin. r²SCAN also puts its one empty majority-spin 4f level at or just above the Fermi level, which closes any real gap or makes it far too narrow.", "The magnetic order is undecided, since the lowest states are too close to rank with confidence.", "It has no gap, as the valence and conduction bands overlap, by at least 0.17 eV. r²SCAN puts europium's filled 4f states too high, which often closes a gap, and then makes its magnetic order unreliable. In that functional the crystal's electrons nearly fill whole bands, so the real one may well be a semiconductor."]}, "run_times": {"relaxation_and_ground_state": ["The learned potential PET-OMat, first guess at the structure, which DFT may not use (12 atoms): 15 s on 4 vCPUs (Intel Xeon).", "r²SCAN single point (12 atoms, 45 k-points, spin-polarised): 54 s on 4 vCPUs (Intel Xeon).", "r²SCAN relaxation, 3 runs (spin-polarised, 6 steps): from 32 s (24 atoms, 48 k-points) to 1.7 min (48 atoms, 24 k-points) on 16 vCPUs (Intel Xeon), summing to 3.0 min.", "r²SCAN single point, 21 runs (spin-polarised): from 5 s (12 atoms, 180 k-points, light settings) to 2.6 min (48 atoms, 128 k-points) on 16 vCPUs, summing to 12 min.", "r²SCAN single point with band energies, 2 runs (12 atoms, 8×8×8 k-mesh, spin-polarised): 18 s (bands at 17 k-points) and 83 s (bands at 306 k-points) on 16 vCPUs.", "Together these used 4.6 vCPU-hours."]}}